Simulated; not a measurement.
{"title": "Cl* + H* → HCl(g), at the two atoms of one dimer (Si–Cl and Si–H) on otherwise H-covered Si(001)-2×1, with one Ge atom in the nearest like top site that isn't bonded to the site", "sort": "recombinative desorption", "process": "epitaxy on Si from the vapour, or its doping, pretreatment or contamination", "equation": "Cl* + H* → HCl(g)", "surface": "H-covered Si(001)-2×1, with one Ge atom in the nearest like top site that isn't bonded to the site: rows of dimers, eight to a cell. Each dangling bond bears H, except at the reacting site. The site is the two atoms of one dimer (Si and Si), of which the first bears Cl and the second H. In the equation, * marks a group on the surface.", "series": [{"series": "recombinative desorption, as a guest atom changes (reaction: Cl* + H* → HCl(g); crystal: Si; face: (001)-2×1; cover of the other sites: H; at the two atoms of one dimer (Si–Cl and Si–H))", "what_changes": "a guest atom", "here": "with one Ge atom in the nearest like top site that isn't bonded to the site"}, {"series": "recombinative desorption, as the reaction changes (crystal: Si; face: (001)-2×1; cover of the other sites: H; site: the two atoms of one dimer; a guest atom: with one Ge atom in the nearest like top site that isn't bonded to the site)", "what_changes": "the reaction", "here": "Cl* + H* → HCl(g), at the two atoms of one dimer (Si–Cl and Si–H)"}, {"series": "recombinative desorption, as the cover of the other sites changes (reaction: Cl* + H* → HCl(g); crystal: Si; face: (001)-2×1; a guest atom: with one Ge atom in the nearest like top site that isn't bonded to the site; at the two atoms of one dimer (Si–Cl and Si–H))", "what_changes": "the cover of the other sites", "here": "H"}, {"series": "recombinative desorption, as the site changes (reaction: Cl* + H* → HCl(g); crystal: Si; face: (001)-2×1; cover of the other sites: H; a guest atom: with one Ge atom in the nearest like top site that isn't bonded to the site)", "what_changes": "the site", "here": "at the two atoms of one dimer (Si–Cl and Si–H)"}], "method": {"slab": "The slab has 7 atomic layers, and was built at the bulk's r²SCAN+rVV10 lattice constants. Its lowest two layers are held, as is the underside's ending of H. The top's reconstruction and cover were chosen, and weren't tested against others. For this record DFT relaxed all but the 64 held atoms of the slab's 160 (GeSi₁₁₁H₄₇Cl), in a periodic cell of 15.37 by 15.37 Å at 90° (2.36 nm²) that is 25 Å high.", "dft": "Plane-wave PAW DFT in our DFT code, with a cutoff of 510 eV (around which the plane waves fade out), the single k-point (0.25, 0.25), Gaussian smearing of 0.02 eV and a dipole correction. Each gas is one molecule in a box, at the same cutoff. Structures were converged on r²SCAN+rVV10's own forces, to 0.03 eV/Å unless a doubt says otherwise, by our optimiser, in which a learned potential only chooses the next point. Each energy is then a single point with a search for lower electronic states, magnetic ones included. The values in HSE06-D3(BJ), rev-vdW-DF2 and RPBE are such single points on r²SCAN+rVV10's structures, and not those methods' own minima or saddles. RPBE has no dispersion term, so can put a state that dispersion binds, as it does a large adsorbed molecule, far too high.", "search": "Paths were searched with the potential PET-MAD (PET-MAD-S 1.6, learned from r²SCAN without spin), with D3(BJ) added. From 3 choices of reacting atoms it relaxed 95 poses with the bonds half made, tried to climb from 3 of them to saddles, and drove the bonds from 10 other starts, and found 4 paths, repeats included. 2 of the lowest paths were then tried in DFT. The record gives one that runs downhill from the gas if there is one, and otherwise the lowest, preferring those without side reactions. A lower path, or another reaction altogether, may exist.", "clusters": "A value “on a cluster” is the slab's in HSE06-D3(BJ), plus the named method's less HSE06-D3(BJ)'s on H13ClSi9, which is cut from each structure around the reacting atoms, with H on its 12 cut bonds. A gas is its own cluster. Those runs are our DFT code's, all-electron and scalar-relativistic, with the functionals in x2c-TZVPPall with added diffuse functions, and with no counterpoise correction. CCSD(T) is on restricted Hartree–Fock orbitals, with a frozen core and frozen natural orbitals, in x2c-TZVPPall, and MP2 adds the step to x2c-QZVPPall with diffuse functions, without extrapolating. Whatever the cluster leaves out, such as most of a molecule's binding by dispersion, stays the hybrid's. As a test of the cut, the change from r²SCAN+rVV10 to HSE06-D3(BJ) in the reaction energy differs by 0.02 eV between cluster and slab, or 1% of that value.", "zero_point_terms": "They are harmonic, from the vibrations of 8 atoms at and around the reacting bonds, with all the others held. Each is for r²SCAN+rVV10's own states, and needn't suit a method whose value is between others."}, "known_errors": ["This sort of step missed our check against measurements. Against 6 measured barriers to the desorption of H₂ from Si, Ge and diamond, and of HCl and HBr from Ge, with zero-point terms added and the lowest of our mechanisms for each, r²SCAN+rVV10 was off by 0.33 eV on average (15% of their mean size), and too high in 4. On the same structures the error was 0.34 eV (15%) in HSE06-D3(BJ), 0.43 eV (19%) in rev-vdW-DF2, 0.49 eV (21%) in RPBE. Of 8 differences over 0.3 eV between those cases, r²SCAN+rVV10 had the right sign in 8, and was off by 0.63 eV (39%) on average. Most of the references rest on desorption peaks with an assumed prefactor, and are uncertain by about 15%. The largest misses, on diamond, are each for one mechanism. ", "In 94 random steps of this kind, a second search with two to four times the tries found a path more than 0.1 eV lower, or one with no barrier, in 6, where barriers averaged 1.0 eV. Six slower ones hadn't ended, and neither search can find a mechanism that wasn't among its routes.", "On our structures, mostly of non-metals, VASP's single points repeated 133 of r²SCAN+rVV10's barriers to 0.008 eV on average (1% of their mean size), and 159 reaction energies to 0.012 eV (1%). A finer k-mesh moved such values by under 0.01 eV on average (under 1%), and by 0.17 eV at most.", "Energies are electronic ones, extrapolated to no smearing, with no zero-point, thermal or entropy terms and no spin–orbit coupling. They hold for this slab and coverage, and the slab's size wasn't varied for this case."], "doubts": ["Some of these results are doubtful; see the notes after them."], "reacting_bonds": {"site_and_mechanism": "the two groups join and leave", "bonds_to_form": ["Cl160–H159"], "bonds_to_break": ["Si12–H159"], "bonds_free_to_break_or_stay": ["Si11–Cl160"]}, "outcome": "No saddle was found. The atoms were dragged into the product's bonding, and fell out of it when they were let go. So as far as it was followed, the step needs only the rise to the products apart. The rest of the way to the gas wasn't calculated.", "values": [{"quantity": "rise with no saddle", "definition": "The energy of the products apart less that of the surface before the step. r²SCAN+rVV10 found no saddle on the way. The other methods didn't test for one.", "eV": {"r²SCAN+rVV10": 3.07, "CCSD(T) on a cluster": 2.99, "HSE06-D3(BJ)": 3.02, "rev-vdW-DF2": 2.82, "RPBE": 2.5, "ωB97M-V on a cluster": 3.12}, "agreement": "The slab's 3 methods with dispersion span 0.25 eV, or 8% of r²SCAN+rVV10's value.", "zero_point_term_to_add_eV": {"r²SCAN+rVV10": -0.08}}, {"quantity": "reaction energy", "definition": "The energy of the products apart less that of the surface before the step. It's negative where the step releases energy. The surface after is the lowest of 3 relaxed forms.", "eV": {"r²SCAN+rVV10": 3.07, "CCSD(T) on a cluster": 2.99, "HSE06-D3(BJ)": 3.02, "rev-vdW-DF2": 2.82, "RPBE": 2.5, "ωB97M-V on a cluster": 3.12}, "agreement": "The slab's 3 methods with dispersion agree on the sign, and span 0.25 eV, or 8% of r²SCAN+rVV10's value. RPBE, without dispersion, has the same sign as r²SCAN+rVV10.", "zero_point_term_to_add_eV": {"r²SCAN+rVV10": -0.08}}], "notes": ["HSE06-D3(BJ)'s values, and those on a cluster that build on them, are less sure, since the program warned of the surface after the step (dispersion reference change)."], "states": {"about": "All of these are r²SCAN+rVV10's, unless a key names another method. An atom's number is its place in the cell, and a bonded neighbour is any atom within about 1.3 times the sum of the covalent radii, which at a saddle can be a mere contact. Energies count from the surface before the step, with any arriving gas far away. Stiff vibrations are the harmonic ones above 1300 cm⁻¹, of the atoms around the reacting bonds alone. Bader's charges are left out where their basins were doubtful, and on a slab with covalent bonds between like atoms, where their signs can mislead. Löwdin's are on another scale, and are too positive by the electrons that their orbitals miss, as their mean shows. A slab's gap and edges are those of the whole thin slab at its k-points, surface states and underside included, so they aren't the material's own. Those points omit Γ, so they can overstate even the slab's gap, and serve only to compare states. Where a molecule has no bound empty level, its LUMO is a state of its box. The dipole is the whole cell's, and is positive where its positive end is on top.", "in_order": [{"state": "the surface before the step", "is": "a minimum", "energy_eV": 0.0, "lengths_Å": {"Cl160–H159": 3.71, "Si12–H159": 1.49, "Si11–Cl160": 2.09}, "stiff_vibrations_per_cm": [2163], "bonded_neighbours_Å": {"Si11": "Cl160 2.09, Si23 2.35, Si27 2.35, Si12 2.41", "Si12": "H159 1.49, Si28 2.35, Si24 2.36, Si11 2.41", "H159": "Si12 1.49", "Cl160": "Si11 2.09"}, "loewdin_charges_e": {"Si11": 0.37, "Si12": 0.14, "H159": -0.04, "Cl160": -0.25, "mean of all atoms": 0.04}, "gap_eV": {"r²SCAN+rVV10": 1.97, "HSE06-D3(BJ)": 2.43}, "band_edges_from_the_vacuum_eV": {"r²SCAN+rVV10": {"highest_filled": -5.47, "lowest_empty": -3.5}, "HSE06-D3(BJ)": {"highest_filled": -5.72, "lowest_empty": -3.3}}, "dipole_e_Å": 0.07}, {"state": "the path's start", "is": "a minimum", "energy_eV": 0.0, "lengths_Å": {"Cl160–H159": 3.71, "Si12–H159": 1.49, "Si11–Cl160": 2.09}}, {"state": "the path's end", "is": "no minimum, but the point to which the atoms were dragged", "energy_eV": 2.35, "lengths_Å": {"Cl160–H159": 1.68, "Si12–H159": 2.05, "Si11–Cl160": 2.21}}, {"state": "the surface after the step", "is": "a minimum", "bonded_neighbours_Å": {"Si11": "Si12 2.30, Si23 2.37, Si27 2.38", "Si12": "Si11 2.30, Si28 2.33, Si24 2.33"}, "loewdin_charges_e": {"Si11": -0.14, "Si12": 0.22, "mean of all atoms": 0.04}, "gap_eV": {"r²SCAN+rVV10": 1.18, "HSE06-D3(BJ)": 1.57}, "band_edges_from_the_vacuum_eV": {"r²SCAN+rVV10": {"highest_filled": -5.15, "lowest_empty": -3.97}, "HSE06-D3(BJ)": {"highest_filled": -5.34, "lowest_empty": -3.76}}, "dipole_e_Å": 0.14}, {"state": "the leaving gas", "is": "a molecule of HCl", "lengths_Å": {"Cl160–H159": 1.28}, "stiff_vibrations_per_cm": [2974], "bonded_neighbours_Å": {"H159": "Cl160 1.28", "Cl160": "H159 1.28"}, "loewdin_charges_e": {"H159": 0.28, "Cl160": -0.19, "mean of all atoms": 0.05}, "homo_lumo_gap_eV": {"r²SCAN+rVV10": 7.77, "HSE06-D3(BJ)": 8.29}}]}, "structures": {"about": "Positions in Å of the reacting groups and the atoms that hold them, with the vacuum along +z. The slab is periodic in its plane, so two bonded atoms may be printed a cell apart. The minima and saddles are r²SCAN+rVV10's.", "the path's start": "Si11 8.41 7.70 14.95; Si12 10.82 7.69 14.99; Si23 7.79 5.78 13.75; Si24 11.43 5.77 13.77; Si27 7.79 9.62 13.76; Si28 11.43 9.61 13.77; H159 11.31 7.69 16.39; Cl160 7.63 7.69 16.89", "the surface after the step": "Si11 8.26 7.70 15.19; Si12 10.46 7.69 14.53; Si23 7.80 5.83 13.80; Si24 11.43 5.72 13.77; Si27 7.80 9.57 13.80; Si28 11.43 9.66 13.76"}, "notes_on_the_results": {"doubts": ["Another proposed path, which might be lower, came to nothing in DFT. The path has a hump, at which no saddle was found."]}, "run_times": ["relaxations with the learned potential PET-MAD and D3(BJ) (160 atoms): 32 s on 8 vCPUs (AMD EPYC).", "search for the step's paths with the learned potential PET-MAD and D3(BJ) (160 atoms): 5,685 s on 16 vCPUs (AMD EPYC).", "r²SCAN+rVV10 relaxation in our DFT code, with the learned potential PET-MAD choosing the steps, 4 runs (158 to 160 atoms): 68 to 91 s each on 16 vCPUs (AMD EPYC).", "r²SCAN+rVV10 single point in our DFT code, with a search for lower electronic states, 7 runs (158 to 160 atoms): 158 to 328 s each on 16 vCPUs (AMD EPYC, Intel Xeon).", "r²SCAN+rVV10 search for saddles and their ends in our DFT code, with the learned potential PET-MAD choosing the steps (160 atoms): 12,830 s on 16 vCPUs (AMD EPYC).", "r²SCAN+rVV10 relaxation of a molecule in our DFT code, with the learned potential PET-MAD choosing the steps (2 atoms): 15 s on 8 vCPUs (AMD EPYC).", "r²SCAN+rVV10 single point of a molecule in our DFT code, with a search for lower electronic states (2 atoms): 18 s on 8 vCPUs (AMD EPYC).", "rev-vdW-DF2 single point of a molecule in our DFT code, with a search for lower electronic states (2 atoms): 10 s on 8 vCPUs (AMD EPYC).", "RPBE single point of a molecule in our DFT code, with a search for lower electronic states (2 atoms): 7 s on 8 vCPUs (AMD EPYC).", "HSE06-D3(BJ) single point of a molecule in our DFT code, with a search for lower electronic states (2 atoms): 12 s on 8 vCPUs (AMD EPYC).", "rev-vdW-DF2 single point in our DFT code, with a search for lower electronic states, 2 runs (158 to 160 atoms): 93 to 107 s each on 16 vCPUs (AMD EPYC).", "RPBE single point in our DFT code, with a search for lower electronic states, 2 runs (158 to 160 atoms): 61 to 65 s each on 16 vCPUs (AMD EPYC).", "HSE06-D3(BJ) single point in our DFT code, with a search for lower electronic states (160 atoms): 25 s on one H100.", "HSE06-D3(BJ) single point in our DFT code, with a search for lower electronic states (158 atoms): 25 s on one H200.", "r²SCAN+rVV10 force constants by finite differences in our DFT code, 2 runs (158 to 160 atoms): 432 to 665 s each on 16 vCPUs (AMD EPYC).", "r²SCAN+rVV10 force constants by finite differences in our DFT code (2 atoms): 23 s on 8 vCPUs (AMD EPYC).", "single points of a molecule or a capped cluster in HSE06-D3(BJ), ωB97M-V, r²SCAN+rVV10, in a triple-zeta basis, in our DFT code, 3 runs (2 to 23 atoms): 4 to 29 s each on 8 vCPUs (AMD EPYC).", "CCSD(T) of a molecule or a capped cluster in a triple-zeta basis, with MP2 in a quadruple-zeta one, in our DFT code, 2 runs (21 to 23 atoms): 105 to 254 s each on 32 vCPUs (Intel Xeon).", "CCSD(T) of a molecule or a capped cluster in a triple-zeta basis, with MP2 in a quadruple-zeta one, in our DFT code (2 atoms): 4 s on 8 vCPUs (AMD EPYC)."]}